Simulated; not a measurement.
{"formula": "La2IrPdZn", "space_group": "P4/nmm", "property": "Bader charges", "method": {"name": "r²SCAN, with Bader's analysis of the density", "program": "our DFT code", "known_error": "In our tests on over 100 crystals, our DFT code's and VASP's mean charges of an element differed by 0.01 e in the median, and by about 0.3 e at most, in perchlorates, where our DFT code's match a calculation with all the electrons."}, "notes": ["A Bader charge is not an oxidation state: in a salt it's usually smaller, and in an alloy it also counts how the atoms share the space.", "Our own script averages the atoms' charges, and gives any maximum of the density on a bond between two like atoms of a non-metal or metalloid to those atoms.", "Electrons between the atoms, as in an electride, count as an atom's unless the density has a maximum there.", "The values leave out spin–orbit coupling."], "values": {"mean_charges_e": {"La": 1.42, "Ir": -1.7, "Pd": -1.26, "Zn": 0.11}, "mean_basin_volumes_Å3": {"La": 23.0, "Ir": 31.9, "Pd": 26.8, "Zn": 15.4}}, "structure": {"origin_choice": 2, "cell": {"a": 4.183, "c": 13.728}, "sites": [["La", "2c", 0.25, 0.25, 0.1896], ["La", "2c", 0.25, 0.25, 0.6058], ["Ir", "2c", 0.25, 0.25, 0.3864], ["Pd", "2c", 0.25, 0.25, 0.8837], ["Zn", "2a", 0.75, 0.25, 0]], "relaxed_in": "r²SCAN", "starting_structure": "a calculated one from the Alexandria database"}, "ground_state": {"method": "r²SCAN", "program": "our DFT code", "energy_above_hull_meV_per_atom": 55, "magnetic_order": "none"}, "run_times": {"this_property": ["Our DFT code, r²SCAN single point with Bader charges (10 atoms, 392 k-points): 45 s on 4 vCPUs (Intel Xeon)."]}}